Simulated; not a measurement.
{"formula": "CdTe", "space_group": "F-43m", "property": "the electronic and static permittivities, Born charges and optical vibrations at Γ", "method": {"name": "the dielectric response, starting from the crystal as relaxed in HSE06", "program": "our DFT code", "run_in": "HSE06", "as_run": ["Our DFT code calculated the response to a field and the vibrations at Γ by perturbation theory in HSE06, for the relaxed crystal."], "by_quantity": ["birefringence: HSE06, of the electrons alone, at long wavelengths; in size", "refractive index: HSE06, of the electrons alone, at long wavelengths"], "in_general": "Perturbation theory gives the electronic permittivity and, except in most magnets, the Born charges. Where it can't take the ground state's functional, another stands in. Harmonic vibrations give the ions' part. Against measurements, r²SCAN's electronic permittivity was typically 5% off (HSE06's 2%), at worst 31% high or 66% low, and the top frequency 3%. Across 120 crystals, r²SCAN's static permittivity was typically 4% off below 20, and 21% above. Our DFT code gives the electrons' response and force constants. A repeat uses VASP. Our own scripts take slopes where runs give only forces or Berry phases, impose symmetry and sum rules, find the modes, and apply Gonze and Lee's formulas."}, "notes": ["Our DFT code calculated the response to a field and the vibrations at Γ by perturbation theory in HSE06, for the relaxed crystal."], "values": {"electronic_permittivity": 7.08, "static_permittivity": 10.3, "refractive_index": 2.66, "birefringence": 0, "lowest_optical_vibration_at_Γ_in_cm⁻¹": 135, "highest_vibration_at_Γ_without_the_longitudinal_shift_in_cm⁻¹": 135, "highest_vibration_at_Γ_with_the_longitudinal_shift_in_cm⁻¹": 163}, "structure": {"cell": {"a": 6.573}, "sites": [["Cd", "4a", 0, 0, 0], ["Te", "4c", 0.25, 0.25, 0.25]], "relaxed_in": "HSE06", "starting_structure": "a measured one from the Crystallography Open Database"}, "notes_on_the_results": {"notes": ["Electronic permittivity ε∞, with the ions held: 7.08. Well below the gap and above the vibrations, the mean gives a refractive index of 2.660.", "Born charges in e, as means over directions: Cd +2.25, Te −2.25.", "Static permittivity, with the ions free and the cell held: 10.3. The ions' part comes from the vibration at 135 cm⁻¹, whose kinetic energy is 53% Cd and 47% Te.", "Optical vibrations at Γ, without the longitudinal shift, in cm⁻¹: 135* (×3). Those marked * are infrared-active. With the field that a long polar wave brings, the highest frequency in any direction is 163 cm⁻¹."]}, "run_times": {"this_calculation": ["Our DFT code, HSE06 DFPT Γ-point phonons with their ground state (2 atoms, 7×7×7 k-mesh): 3.2 min on 16 vCPUs (Intel Xeon).", "Our DFT code, HSE06 single point (2 atoms, 5×5×5 k-mesh): 4 s on 16 vCPUs (Intel Xeon).", "Our DFT code, HSE06 DFPT permittivity and Born charges with their ground state (2 atoms, 5×5×5 k-mesh, 8×8×8 non-uniform k-mesh for the field's response in a reduced basis, 3×3×3 k-mesh for the exact exchange in that response): 68 s on 16 vCPUs (Intel Xeon).", "Together these used 71 vCPU-minutes."]}}